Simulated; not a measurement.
{"formula": "AgZn2In2", "space_group": "C2/c", "property": "optical response and colour of a metal", "method": {"name": "r²SCAN", "program": "dft", "known_error": "In our tests on 21 metals, its reflectance near 633 nm missed the measured one by 4 percentage points in the median, but by 19 to 28 in copper, TiN and AuAl₂, and in an earlier test by 38 in VN."}, "notes": ["The spectrum is that of independent particles, without local fields or spin–orbit coupling. The free electrons' damping isn't calculated, but taken as 0.1 eV. The transitions between bands are smeared by 0.1 eV, and their lifetimes, which would smooth peaks and dips, are left out.", "A reflectance is a flat surface's at normal incidence, and the colour is that of its mirror reflection in daylight. They and ε are means over polarisations. The film is free-standing and has that mean ε, and the sunlight is AM1.5G. The sphere is far smaller than the wavelength, and a value for a range is a mean over photon energy.", "r²SCAN puts the filled d bands of Ag too high, so any transitions from them begin too low, in a true metal by some tenths of an eV.", "The lowest plasmon is taken as the first energy at which ε₁ rises through zero with an ε₂ under 2, or under 5 if that zero is sharp. The strongest peak of energy loss can lie far higher. Over 8 eV ε₁ often grazes zero, so the plasmon can be many eV wide, and another zero could have counted. Its energy hasn't been tested against measurement."], "values": {"unscreened_plasma_energy_of_free_electrons_eV": 7.24, "least_unscreened_plasma_energy_over_polarisations_eV": 6.33, "polarisation_of_plasmon_and_onset": "in the direction in which the crystal conducts best", "lowest_plasmon_eV": 10.54, "interband_onset_eV": null, "reflectance_percent": {"450 nm": 81, "550 nm": 81, "633 nm": 80, "650 nm": 80}, "permittivity_at_633_nm": {"ε1": -26, "ε2": 22}, "interband_ε2": {"0.5 eV": 106, "0.75 eV": 82, "1 eV": 59, "1.25 eV": 43, "1.5 eV": 34, "2 eV": 21, "3 eV": 7.5, "5 eV": 2.4}, "plasmonic_quality_−ε1/ε2_at_633_nm": 1.2, "colour_CIELAB": {"L*": 92, "a*": -1, "b*": 0, "C*": 1}, "sunlight_absorbed_by_an_opaque_piece_percent": 18, "daylight_through_a_10_nm_film_percent": 16, "width_of_hyperbolic_range_eV": 0.0, "absorption_of_a_small_sphere_in_water_um2_per_um3": {"400 to 700 nm": 7.7, "700 to 1350 nm": 1.9}, "mean_interband_ε2_from_800_to_2500_nm": 62}, "structure": {"cell": {"a": 10.929, "b": 6.773, "c": 5.669, "beta": 105.66}, "sites": [["Ag", "4e", 0, 0.002, 0.25], ["Zn", "8f", 0.1497, 0.2552, 0.0751], ["In", "8f", 0.1231, 0.3341, 0.5624]], "relaxed_in": "r²SCAN", "starting_structure": "a calculated one from the Alexandria database"}, "ground_state": {"method": "r²SCAN", "program": "dft", "energy_above_hull_meV_per_atom": 76, "magnetic_order": "none"}, "notes_on_the_results": {"notes": ["The free electrons' plasma energy is 7.24 eV (7.9 nearly perpendicular to the bc plane, 7.4 at 5° from c and 6.3 along b). The plasmon is given for light polarised in the direction in which the crystal conducts best. With the transitions between bands, the lowest plasmon lies at 10.54 eV, where that polarisation's ε₁ rises through zero and ε₂, with the free electrons' part, is 0.73.", "For light polarised in the direction in which the crystal conducts best, the ε₂ of the transitions between bands is already over 1 at 0.3 eV, the lowest energy that is looked at, so no onset is given. A clear window, in which it stays under 1 just above the plasmon, is looked for only where the plasmon lies under 5 eV.", "At 633 nm, depending on the polarisation, the reflectance runs from 75 to 83%, a contrast of 8 points.", "The absorption of a small sphere of it in water has no strong, clear peak between 0.5 and 5 eV, but rises to 176 μm² per μm³ by 5 eV. The sphere's plasmon needs ε₁ near −3.5 and a small ε₂."]}, "run_times": {"this_property": ["r²SCAN single point with independent-particle optics (10 atoms, 336 k-points, 131 bands, k·p interpolation between the k-points): 92 s on 16 vCPUs (Intel Xeon)."]}}